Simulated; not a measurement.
{"material": "amorphous SiO₂/largely crystalline HfO₂ with an oxide layer of 75% Al and 25% Ba", "family": "dipole layers between amorphous silica and largely crystalline hafnia", "design": {"dopant": "Ba", "codopant": "Al", "share": 75}, "added_cations_1e14_per_cm2": {"Al": 5.44, "Ba": 1.81}, "method": "Learned potentials made this structure. NEP89 quenched the two films, and PET-MAD relaxed them, and then, with every mass set to 25 u, melted the middle of the stack at 5000 K, held it at 3200 K for 4.5 ps, cooled it to 1400 K in 9 ps and then to 100 K, and relaxed it. r²SCAN at 500 eV (PAW, Γ point, dipole correction) then relaxed it for up to 12 steps, towards 0.12 eV/Å. Atoms tagged 0 stayed where the potentials put them, and those tagged 2 moved as one body. The undoped stacks' and crystalline oxides' values were calculated beforehand in the DFT code, with the same PAW files. A threshold shift is the vacuum step of a blank, which is the same stack with a layer of HfO₂, less this stack's.", "check_against_measurements": "This method missed its check: for six elements, differences between mean shifts were 0.32 V off, where 0.25 was allowed and predicting no change gives 0.44. That supports a large change's direction, and not its size. The other quantities are unchecked. Measured with Al alone, in other stacks: +40 mV for each 10¹⁴/cm² (Suarez-Segovia et al., IEEE Electron Device Letters), and +0.12 V for 0.56 nm of its oxide (Zheng et al., IEEE Transactions on Electron Devices, 2022). No measured shift was compared for Ba.", "limits": "There is no silicon channel, gate metal or fixed charge, and the layer was put at the interface by hand. The potentials have no explicit long-range electrostatics. PET-MAD's energies favour large dipoles more than r²SCAN's do, so it probably exaggerates differences between layers. The slab's free faces can set its gap. The melt's height is fixed by an assumed volume for each oxide, which the added thickness mostly repeats.", "note": "This is one small glass. Its step scatters from glass to glass by 0.6 to 1.2 V, depending on the layer, so only the mean of many is a prediction. A state's shares are as the DFT code divides it among the atoms, and another division would give other shares.", "zero_of_the_shifts": "The blank only adds HfO₂ to HfO₂, which should shift nothing, yet its vacuum step lies 0.26 ± 0.05 V from that of the stack with no layer, for an unknown cause. So the zero of these shifts is unsure by about that much, and those from the blank were mostly more negative than the measured ones.", "threshold_shift_of_all_cells_V": {"mean": -0.43, "standard_error": 0.08, "cells": 127, "mean_from_the_stack_with_no_layer": -0.165}, "r2SCAN": {"vacuum_step_hafnia_less_silica_eV": -3.424, "slab_gap_eV": 0.692, "highest_filled_state_shares": {"O": 0.93, "Si": 0.07, "Hf": 0.0, "Al": 0.0, "Ba": 0.0}, "lowest_empty_state_shares": {"O": 0.4, "Si": 0.0, "Hf": 0.6, "Al": 0.0, "Ba": 0.0}, "threshold_shift_V": 1.797, "largest_force_left_eV_per_angstrom": 0.067, "dopants": {"Al": {"effective_coordination_number": 3.89, "oxygen_bond_angstrom": 1.755, "share_of_its_oxygens_on_Si": 0.35, "share_of_its_oxygens_on_Hf": 0.6}, "Ba": {"effective_coordination_number": 4.84, "oxygen_bond_angstrom": 2.632, "share_of_its_oxygens_on_Si": 0.73, "share_of_its_oxygens_on_Hf": 0.18}}, "Si_O_Si_bridges": 42, "oxygens_on_one_Si": 12, "O_O_bonds": 0}, "structure_from_the_learned_potentials": {"cell_angstrom": [10.5, 10.5, 29.0], "elements": "O O O Si O Si Si Si O O O O O O Si O Si Si O O O O O O Si O Si O O Si Si Si O Si O O O Si Si O O O O O O O O Si O O O Si O Si O O O O O O Si O Si O Si O Si O Si O Si O O O O O O O Hf O O O O O O Hf Hf Hf O Hf O Hf O O Hf O O O O O O O O O O Hf O O Hf O O O O Hf O Hf Hf O O O O Hf O Hf O O Hf O O O Hf Hf O O Hf Hf Hf Hf O Hf Hf O O Hf O Al O O O Ba O O Al O Al O O Al Ba Al O Al O", "tags": "1010001111111110011110001100010101011111001110111010111000000010011100001121121121221222111112221212112112221122111122222121122111112122222122211111111111111111111", "positions_angstrom": [[7.607, 6.222, 10.068], [4.009, 0.845, 5.915], [9.383, 2.178, 13.291], [4.506, 9.771, 6.03], [3.148, 3.468, 6.383], [2.521, 4.906, 6.979], [3.888, 5.005, 9.813], [8.918, 3.032, 9.461], [5.548, 10.491, 12.406], [9.796, 8.69, 13.634], [8.962, 5.86, 12.154], [2.989, 0.964, 15.908], [3.242, 6.104, 10.814], [7.754, 9.081, 12.054], [4.635, 1.27, 12.061], [4.399, 2.02, 8.275], [7.486, 9.611, 6.222], [4.187, 2.164, 9.883], [4.012, 1.933, 13.375], [3.412, 1.04, 10.884], [7.725, 1.02, 11.317], [7.993, 0.663, 6.08], [10.472, 0.589, 6.465], [8.596, 8.468, 5.807], [6.783, 10.182, 11.373], [9.776, 8.433, 10.663], [9.773, 7.464, 6.363], [3.448, 8.718, 5.319], [9.188, 4.302, 8.493], [9.186, 1.467, 11.83], [3.411, 1.947, 6.978], [9.407, 9.112, 12.12], [0.634, 7.739, 5.474], [0.044, 5.756, 12.238], [2.069, 1.305, 7.636], [1.069, 7.069, 12.261], [5.463, 4.968, 9.765], [2.66, 10.163, 16.695], [1.719, 6.633, 10.807], [7.925, 3.71, 10.589], [2.666, 6.396, 6.271], [0.243, 10.16, 8.86], [10.063, 0.112, 11.971], [3.321, 3.516, 10.239], [0.367, 4.749, 13.426], [9.349, 5.873, 6.29], [6.045, 9.836, 9.975], [1.796, 7.487, 16.223], [1.514, 7.761, 9.682], [8.902, 1.745, 8.359], [5.441, 2.202, 10.938], [9.834, 4.478, 7.004], [6.82, 5.487, 7.484], [7.641, 5.192, 11.321], [9.922, 2.344, 10.634], [1.863, 9.152, 7.159], [10.144, 7.732, 7.94], [6.03, 9.548, 5.449], [9.42, 3.087, 6.199], [0.948, 4.583, 7.153], [9.185, 1.55, 6.758], [3.348, 5.159, 8.336], [6.47, 6.006, 8.912], [7.209, 9.273, 7.784], [2.166, 7.961, 6.045], [6.573, 5.185, 12.492], [0.119, 8.551, 9.271], [0.745, 5.254, 10.794], [1.078, 0.036, 7.52], [4.611, 9.432, 7.628], [5.838, 8.989, 8.582], [5.655, 7.423, 8.971], [7.989, 8.627, 15.729], [0.584, 5.886, 18.094], [1.728, 4.245, 23.629], [8.863, 2.388, 17.725], [6.286, 2.586, 17.913], [4.167, 0.736, 23.678], [10.036, 0.762, 18.211], [0.832, 2.507, 18.084], [1.763, 2.498, 21.672], [10.236, 4.022, 16.028], [1.727, 0.744, 23.625], [6.979, 7.739, 23.629], [0.649, 0.716, 20.0], [5.604, 4.239, 22.155], [0.356, 4.241, 22.153], [8.272, 5.988, 23.253], [1.799, 6.197, 15.322], [7.408, 2.448, 19.566], [0.638, 7.852, 19.841], [2.025, 6.18, 19.499], [3.267, 7.83, 19.82], [4.169, 4.238, 23.679], [5.604, 0.737, 22.156], [9.417, 0.74, 23.681], [6.171, 0.522, 15.888], [1.765, 9.489, 21.671], [3.171, 0.644, 20.141], [9.42, 4.24, 23.679], [2.717, 7.17, 17.574], [3.123, 4.509, 19.166], [9.736, 2.492, 21.863], [5.32, 8.033, 16.215], [8.417, 7.558, 19.813], [8.271, 9.487, 23.254], [9.741, 9.493, 21.865], [4.488, 2.487, 21.866], [7.539, 9.422, 19.636], [0.692, 4.209, 20.016], [7.014, 5.99, 21.67], [9.739, 5.99, 21.86], [5.59, 5.893, 18.018], [4.785, 7.829, 18.12], [8.46, 4.172, 19.687], [9.28, 2.365, 15.306], [8.27, 2.489, 23.256], [4.489, 9.486, 21.863], [7.015, 9.484, 21.672], [6.979, 4.242, 23.626], [1.729, 7.738, 23.623], [4.783, 3.98, 18.113], [1.765, 5.986, 21.667], [9.966, 4.151, 18.244], [8.503, 5.891, 17.858], [4.489, 5.987, 21.863], [0.353, 0.743, 22.156], [8.506, 0.777, 19.72], [5.929, 0.75, 19.973], [5.868, 4.147, 19.941], [2.114, 9.512, 19.65], [2.085, 2.527, 19.604], [9.421, 7.738, 23.675], [9.171, 9.411, 18.255], [0.356, 7.739, 22.151], [5.607, 7.737, 22.156], [3.02, 5.987, 23.251], [3.019, 2.489, 23.254], [4.169, 7.737, 23.679], [7.149, 5.918, 19.503], [3.02, 9.486, 23.253], [7.013, 2.488, 21.673], [6.976, 0.738, 23.626], [9.741, 7.459, 18.247], [2.486, 8.889, 15.71], [9.589, 9.174, 15.332], [3.792, 9.862, 17.954], [6.353, 9.335, 18.079], [9.778, 0.444, 15.922], [7.045, 6.104, 14.677], [4.749, 3.239, 16.018], [7.497, 3.043, 15.327], [4.498, 0.734, 18.97], [3.763, 2.228, 18.42], [6.501, 9.366, 16.262], [0.185, 8.02, 16.39], [2.134, 3.337, 14.732], [6.229, 2.199, 16.157], [1.62, 2.772, 12.145], [3.511, 2.377, 15.044], [5.922, 7.668, 19.95], [1.086, 4.662, 15.014], [1.384, 10.179, 17.757]]}, "structure_after_r2SCAN": {"cell_angstrom": [10.5, 10.5, 29.0], "elements": "O O O Si O Si Si Si O O O O O O Si O Si Si O O O O O O Si O Si O O Si Si Si O Si O O O Si Si O O O O O O O O Si O O O Si O Si O O O O O O Si O Si O Si O Si O Si O Si O O O O O O O Hf O O O O O O Hf Hf Hf O Hf O Hf O O Hf O O O O O O O O O O Hf O O Hf O O O O Hf O Hf Hf O O O O Hf O Hf O O Hf O O O Hf Hf O O Hf Hf Hf Hf O Hf Hf O O Hf O Al O O O Ba O O Al O Al O O Al Ba Al O Al O", "tags": "1010001111111110011110001100010101011111001110111010111000000010011100001121121121221222111112221212112112221122111122222121122111112122222122211111111111111111111", "positions_angstrom": [[7.623, 6.18, 9.966], [4.009, 0.845, 5.915], [9.384, 1.966, 13.159], [4.506, 9.771, 6.03], [3.148, 3.468, 6.383], [2.521, 4.906, 6.979], [3.935, 4.99, 9.792], [8.896, 3.022, 9.411], [5.58, 10.394, 12.384], [9.841, 8.497, 13.426], [8.956, 5.7, 12.047], [2.933, 0.482, 15.598], [3.272, 6.077, 10.8], [7.755, 8.978, 11.96], [4.646, 1.124, 11.947], [4.399, 2.02, 8.275], [7.486, 9.611, 6.222], [4.248, 2.157, 9.857], [3.928, 1.74, 13.224], [3.472, 0.937, 10.737], [7.72, 0.915, 11.206], [7.993, 0.663, 6.08], [10.472, 0.589, 6.465], [8.596, 8.468, 5.807], [6.784, 10.089, 11.32], [9.764, 8.284, 10.549], [9.773, 7.464, 6.363], [3.448, 8.718, 5.319], [9.188, 4.302, 8.493], [9.185, 1.327, 11.675], [3.411, 1.947, 6.978], [9.402, 8.977, 11.964], [0.634, 7.739, 5.474], [0.041, 5.583, 12.027], [2.069, 1.305, 7.636], [1.06, 6.888, 12.192], [5.5, 4.94, 9.691], [2.59, 9.662, 16.334], [1.745, 6.582, 10.72], [7.873, 3.626, 10.522], [2.666, 6.396, 6.271], [0.243, 10.16, 8.86], [10.068, -0.026, 11.79], [3.381, 3.493, 10.247], [0.384, 4.454, 13.104], [9.349, 5.873, 6.29], [5.989, 9.84, 9.955], [1.713, 7.038, 15.866], [1.58, 7.796, 9.674], [8.902, 1.745, 8.359], [5.474, 2.141, 10.938], [9.834, 4.478, 7.004], [6.802, 5.53, 7.366], [7.603, 5.133, 11.184], [9.906, 2.299, 10.565], [1.863, 9.152, 7.159], [10.144, 7.732, 7.94], [6.03, 9.548, 5.449], [9.42, 3.087, 6.199], [0.948, 4.583, 7.153], [9.185, 1.55, 6.758], [3.348, 5.159, 8.336], [6.478, 6.005, 8.782], [7.209, 9.273, 7.784], [2.166, 7.961, 6.045], [6.513, 5.098, 12.335], [0.169, 8.534, 9.227], [0.752, 5.226, 10.554], [1.078, 0.036, 7.52], [4.611, 9.432, 7.628], [5.838, 8.989, 8.582], [5.655, 7.423, 8.971], [7.916, 8.137, 15.437], [0.511, 5.376, 17.766], [1.668, 3.688, 23.238], [8.756, 1.909, 17.419], [6.168, 2.043, 17.554], [4.106, 0.179, 23.288], [9.943, 0.248, 17.853], [0.732, 1.987, 17.681], [1.703, 1.942, 21.282], [10.034, 3.679, 15.744], [1.666, 0.188, 23.235], [6.919, 7.183, 23.239], [0.589, 0.185, 19.621], [5.544, 3.683, 21.765], [0.296, 3.685, 21.763], [8.212, 5.432, 22.863], [1.777, 5.695, 15.06], [7.327, 1.926, 19.171], [0.57, 7.327, 19.487], [1.973, 5.676, 19.137], [3.226, 7.287, 19.497], [4.109, 3.681, 23.289], [5.544, 0.181, 21.766], [9.357, 0.184, 23.291], [6.046, 0.011, 15.578], [1.705, 8.933, 21.281], [3.107, 0.081, 19.77], [9.36, 3.683, 23.288], [2.589, 6.784, 17.263], [3.017, 3.996, 18.774], [9.676, 1.936, 21.473], [5.216, 7.522, 15.841], [8.345, 7.023, 19.457], [8.21, 8.931, 22.864], [9.68, 8.936, 21.475], [4.427, 1.931, 21.475], [7.468, 8.894, 19.252], [0.612, 3.636, 19.649], [6.954, 5.434, 21.28], [9.678, 5.434, 21.47], [5.518, 5.372, 17.635], [4.716, 7.305, 17.739], [8.37, 3.666, 19.349], [9.159, 1.956, 15.108], [8.209, 1.933, 22.866], [4.429, 8.93, 21.473], [6.955, 8.928, 21.282], [6.919, 3.685, 23.236], [1.668, 7.182, 23.232], [4.683, 3.474, 17.765], [1.705, 5.43, 21.276], [9.876, 3.661, 17.917], [8.417, 5.379, 17.501], [4.429, 5.431, 21.473], [0.293, 0.187, 21.765], [8.423, 0.252, 19.35], [5.854, 0.199, 19.589], [5.791, 3.614, 19.574], [2.061, 8.961, 19.258], [1.976, 1.967, 19.209], [9.36, 7.182, 23.285], [9.107, 8.883, 17.913], [0.296, 7.182, 21.76], [5.547, 7.181, 21.766], [2.96, 5.43, 22.861], [2.959, 1.933, 22.864], [4.109, 7.18, 23.289], [7.075, 5.392, 19.124], [2.96, 8.93, 22.863], [6.952, 1.932, 21.283], [6.916, 0.182, 23.236], [9.669, 6.937, 17.897], [2.404, 8.417, 15.322], [9.498, 8.756, 15.095], [3.726, 9.34, 17.581], [6.279, 8.776, 17.704], [9.663, -0.004, 15.691], [6.932, 5.61, 14.57], [4.608, 2.799, 15.749], [7.35, 2.549, 15.032], [4.419, 0.217, 18.595], [3.673, 1.712, 18.088], [6.397, 8.856, 15.885], [0.106, 7.535, 16.06], [1.854, 2.824, 14.601], [6.062, 1.692, 15.793], [1.604, 2.499, 11.892], [3.307, 1.984, 14.835], [5.854, 7.133, 19.577], [0.92, 4.244, 14.732], [1.314, 9.672, 17.393]]}, "run_times": ["melt and quench of 2 cells with the learned potential PET-MAD, 64 runs (163 atoms): 2,420 to 5,878 s each on 4 vCPUs (AMD EPYC, Intel Xeon).", "r²SCAN relaxation, 127 runs (163 atoms): 106 to 1,000 s each on 16 vCPUs (AMD EPYC, Intel Xeon).", "HSE06 single point, 4 runs (163 atoms): 404 to 1,352 s each on 16 vCPUs (AMD EPYC, Intel Xeon)."]}